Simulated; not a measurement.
{"formula": "Pt2TaGa", "space_group": "P6_3/mmc", "property": "plasma frequency and Fermi velocity", "method": {"name": "r²SCAN", "program": "The DFT code and BoltzTraP2 26.3.1", "known_error": "In our tests on 28 metals, its plasma frequencies missed the measured ones by 13% in the median and were mostly too high, most of all in the magnets Fe and FeSn, at 1.7 and 2.6 times the measured."}, "notes": ["BoltzTraP2 interpolated the bands from 150 irreducible k-points. The sums over the Fermi surface are at 300 K, without spin–orbit coupling. The plasma frequency is Drude's, unscreened. All electrons are taken to have one mean free path λ, which isn't calculated. Correlations that make electrons heavier are left out."], "values": {"plasma_frequency_eV": 2.79, "rms_fermi_velocity_1e5_m_per_s": 2.78, "resistivity_times_mean_free_path_1e-16_ohm_m2": 22.5, "lowest_plasma_frequency_eV": 2.35, "highest_plasma_frequency_eV": 2.99, "resistivity_times_mean_free_path_along_best_axis_1e-16_ohm_m2": 22.1, "resistivity_times_mean_free_path_along_worst_axis_1e-16_ohm_m2": 22.6}, "structure": {"cell": {"a": 4.251, "c": 8.332}, "sites": [["Pt", "4f", "1/3", "2/3", 0.5883], ["Ta", "2c", "1/3", "2/3", 0.25], ["Ga", "2a", 0, 0, 0]], "relaxed_in": "r²SCAN", "starting_structure": "a calculated one from the Alexandria database"}, "ground_state": {"method": "r²SCAN", "program": "dft", "energy_above_hull_meV_per_atom": 89, "magnetic_order": "none"}, "notes_on_the_results": {"notes": ["The plasma frequency is 2.99 eV in the ab plane and 2.35 along c, with a root mean square of 2.79. On their own k-mesh, these sums have 0.63 states per eV and atom at the Fermi level.", "The resistivity times λ is 22.6 × 10⁻¹⁶ Ω m² in the ab plane and 22.1 along c, with a harmonic mean of 22.5."]}, "run_times": {"this_property": ["r²SCAN single point with band energies, 2 runs (8 atoms, 405 k-points): 12 s (bands at 64 k-points) and 15 s (bands at 150 k-points) on 4 vCPUs (AMD EPYC).", "r²SCAN single point with band energies (8 atoms, 405 k-points, bands at 320 k-points): 12 s on 16 vCPUs (AMD EPYC).", "BoltzTraP2, band interpolation and Boltzmann transport, 2 runs (8 atoms, 6 bands): 5 s (64 irreducible k-points) and 5 s (150 irreducible k-points) on 4 vCPUs (Intel Xeon).", "Together these used 5.7 vCPU-minutes."]}}